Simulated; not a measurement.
{"formula": "Ag2CdSiSe4", "space_group": "I-42m", "property": "self-trapping of a carrier as a small polaron", "of": {"carrier": "hole"}, "method": {"name": "r²SCAN+rVV10 supercell at one k-point, searched from several distortions in PBEsol, with the carrier's self-interaction avoided by taking its energy from an orbital of the distorted, neutral cell and its forces from a run with a twentieth of it", "program": "VASP 6.6.1, with our DFT code for the permittivities", "known_error": "In 34 cases in oxides and halides, of which only three were free holes, it agreed with measurement on whether a carrier traps itself."}, "notes": ["A starting distortion around a single atom was calculated for Se and Ag, and for no other element.", "The remaining notes are on the crystal's structure and ground state.", "Another structure of this formula, one from our own calculations in space group I-4, lies 12 meV per atom below the crystal.", "r²SCAN+rVV10 puts Cu's and Ag's filled d levels too high, so such a compound's gap is typically 0.6 to 1.1 eV too narrow, and can close."], "structure": {"cell": {"a": 5.805, "c": 12.01}, "sites": [["Ag", "4d", 0, 0.5, 0.25], ["Cd", "2a", 0, 0, 0], ["Si", "2b", 0, 0, 0.5], ["Se", "8i", 0.2217, 0.2217, 0.3846]], "relaxed_in": "r²SCAN+rVV10", "starting_structure": "a calculated one, made by putting other elements into a structure from the Materials Project or the Crystallography Open Database and relaxing it with the learned potential PET-OMat"}, "values": {"trapping_energy_eV": 0.0}, "ground_state": {"method": "r²SCAN+rVV10", "program": "our DFT code", "energy_above_hull_meV_per_atom": 30, "magnetic_order": "none"}, "notes_on_the_results": {"notes": ["The supercell has 48 atoms, and its images lie 11.0 Å apart. In that cell, at one mean-value k-point, away from Γ, VASP relaxed four starting distortions with PBEsol, in which none bound the hole, and then the likeliest of them with r²SCAN+rVV10. In r²SCAN+rVV10, at that k-point, the undistorted cell's highest filled orbital is 60% on Se and 38% on Ag, counting only what lies within spheres about the atoms.", "No self-trapped hole was found. From the likeliest starting structure it spread too far to count as localised in both functionals, even when the forces that it exerts on the atoms were artificially increased. So the trapping energy is given as 0. A large polaron, wider than the cell, isn't ruled out."]}, "run_times": {"this_property": ["Our DFT code, r²SCAN single point, 2 runs (8 atoms): 8 s (200 k-points) and 9 s (75 k-points) on 4 vCPUs.", "Our DFT code, r²SCAN single point with band energies, 2 runs (8 atoms, 147 k-points): 11 s (bands at 7 k-points) and 16 s (bands at 71 k-points) on 4 vCPUs.", "Our DFT code, r²SCAN DFPT Γ-point phonons, permittivity and Born charges with their ground state (8 atoms, 147 k-points, 8×8×8 k-mesh for the density and further k-points of its own for the field's response): 8.8 min on 4 vCPUs (Intel Xeon Platinum 8259CL).", "pydefect, finite-size charge corrections: 2 s on 4 vCPUs (Intel Xeon)."]}}